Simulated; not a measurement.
{"material": "amorphous Hf₀.₇Ta₀.₃O₂.₁₅ on Ge", "family": "amorphous insulators on silicon, germanium and other cubic channels", "design": {"channel": "Ge", "host": "Hf", "guest": "Ta", "share": 0.3, "nitrogen": 0}, "what": "one cell of amorphous Hf₀.₇Ta₀.₃O₂.₁₅", "formula": "Hf23Ta10O71", "method": "Quenched from the melt with the learned potential PET-MAD, which also gave the vibrations, and relaxed with its cell in r²SCAN (our DFT code). The gap with vibrations is from one snapshot, so its difference from the gap at rest is noisy. A gap is at Γ. It passes over one filled level for every 20 anions, and up to as many empty ones that are spread over fewer than ten atoms. The optical permittivity is from r²SCAN in VASP.", "check_against_measurements": {"summary": "This method failed its check, against internal photoemission from one group on 12 channels and photoemission from seven groups on silicon. Between channels, a change in the insulator's conduction edge over the channel's valence edge was 0.68 eV off (root mean square), where 0.5 was allowed and predicting no change gives 0.70. A change of insulator was 0.69 eV off for electrons, against 0.64, and 0.87 for holes, against 0.92. Without silica, both were about twice as far off as predicting no change. Against internal photoemission, the conduction edges of insulators other than silica lay 0.5 eV too low on silicon, on average, and 0.5 eV too high on germanium. Barriers for holes were 0.7 eV too high on average, and Al₂O₃'s and HfO₂'s on silicon 0.9 to 2.3 eV too high. Nine of the alloy channels weren't compared, SiGe among them. The channel's gap, which the barrier for electrons subtracts, is unchecked, as are the density, the permittivity and the bonds.", "properties": {}}, "caveats": ["By our own rule, a cell is partly crystallised if its cations' strongest Bragg peak is over half a perfect crystal's. Glassy ones have 0.15 to 0.4 of it, and some lie between.", "The hybrid's gaps of these glasses can miss those of real films by about 2 eV either way. Silica's is 9.9 eV against a measured 8.9 (Afanas'ev and Stesmans, 2000)."], "quench_ps": 14.4, "partly_crystallised": false, "density_g_cm3": 8.052, "optical_permittivity_zz": 4.015, "gap_ev": {"r2scan": 4.362, "hse06": 5.469, "dielectric_dependent_pbe0": 6.229, "dielectric_dependent_pbe0_with_vibrations": 5.957}, "cations": {"Hf": {"anions_around": 6.217, "median_bond_angstrom": 2.109}, "Ta": {"anions_around": 5.6, "median_bond_angstrom": 1.969}}, "largest_force_left_ev_angstrom": 0.032, "structure_from_learned_potential": {"lattice_angstrom": [[11.323, 0.0, 0.0], [0.0, 11.323, 0.0], [0.0, 0.0, 11.323]], "sites_fractional": [["Hf", 0.2435, 0.3961, 0.0108], ["Hf", 0.0149, 0.1845, 0.6233], ["O", 0.605, 0.6917, 0.4043], ["O", 0.473, 0.633, 0.0137], ["O", 0.8414, 0.2993, 0.8849], ["O", 0.2246, 0.6431, 0.6085], ["O", 0.8428, 0.3976, 0.1069], ["Ta", 0.9287, 0.8956, 0.0993], ["O", 0.3379, 0.4646, 0.1639], ["O", 0.8789, 0.2825, 0.5714], ["Hf", 0.5236, 0.551, 0.1656], ["O", 0.5503, 0.3852, 0.0886], ["O", 0.3843, 0.6916, 0.4685], ["Ta", 0.9928, 0.9367, 0.7661], ["Hf", 0.2398, 0.8036, 0.5002], ["Hf", 0.8384, 0.1165, 0.9354], ["O", 0.9408, 0.1027, 0.777], ["O", 0.086, 0.8034, 0.074], ["O", 0.0109, 0.5384, 0.5177], ["O", 0.6949, 0.5182, 0.6131], ["O", 0.6958, 0.5772, 0.1884], ["Hf", 0.1752, 0.5461, 0.2276], ["Hf", 0.0946, 0.6863, 0.9398], ["O", 0.3138, 0.8905, 0.1006], ["Ta", 0.3234, 0.5328, 0.5212], ["O", 0.6908, 0.1429, 0.2911], ["O", 0.7368, 0.5391, 0.9561], ["Ta", 0.9715, 0.927, 0.4931], ["O", 0.8121, 0.5795, 0.4236], ["O", 0.3172, 0.2605, 0.3437], ["O", 0.5109, 0.9957, 0.027], ["O", 0.515, 0.4471, 0.3137], ["O", 0.9175, 0.2597, 0.3064], ["O", 0.0582, 0.7627, 0.5326], ["Hf", 0.0525, 0.6287, 0.6711], ["O", 0.1439, 0.7126, 0.3089], ["Hf", 0.6265, 0.5207, 0.439], ["Ta", 0.3139, 0.9082, 0.8068], ["O", 0.6537, 0.1259, 0.5406], ["O", 0.8982, 0.826, 0.3813], ["O", 0.2969, 0.8861, 0.6419], ["O", 0.2466, 0.7399, 0.8508], ["Ta", 0.8415, 0.5795, 0.1033], ["Hf", 0.778, 0.2005, 0.4257], ["O", 0.4977, 0.9761, 0.7304], ["O", 0.6926, 0.7453, 0.7652], ["O", 0.5641, 0.9002, 0.234], ["Hf", 0.1836, 0.8812, 0.2284], ["O", 0.7263, 0.3711, 0.436], ["O", 0.3248, 0.0485, 0.8956], ["O", 0.4846, 0.4718, 0.5454], ["O", 0.9421, 0.9474, 0.9379], ["O", 0.0741, 0.0061, 0.6279], ["Hf", 0.9831, 0.4095, 0.8461], ["O", 0.4424, 0.8141, 0.8817], ["Hf", 0.6209, 0.882, 0.845], ["Ta", 0.5092, 0.0707, 0.5915], ["O", 0.1281, 0.1942, 0.4834], ["O", 0.6431, 0.8097, 0.0022], ["O", 0.9595, 0.5714, 0.9775], ["Hf", 0.4882, 0.8166, 0.0785], ["O", 0.3517, 0.4398, 0.8744], ["O", 0.3292, 0.8676, 0.3513], ["Hf", 0.6882, 0.3583, 0.9755], ["O", 0.0826, 0.3449, 0.9741], ["O", 0.1375, 0.9465, 0.4171], ["O", 0.5002, 0.585, 0.7545], ["O", 0.2397, 0.4974, 0.3862], ["O", 0.958, 0.1656, 0.0718], ["Hf", 0.3794, 0.6218, 0.8717], ["Ta", 0.2443, 0.1231, 0.3946], ["Hf", 0.9622, 0.6624, 0.3869], ["O", 0.0189, 0.9588, 0.2179], ["O", 0.5287, 0.9231, 0.4878], ["O", 0.2016, 0.5795, 0.0437], ["O", 0.2367, 0.0623, 0.2301], ["O", 0.9771, 0.5701, 0.228], ["O", 0.0038, 0.755, 0.7916], ["O", 0.1473, 0.9335, 0.8273], ["O", 0.364, 0.0824, 0.4984], ["O", 0.8568, 0.7467, 0.1205], ["O", 0.4758, 0.1437, 0.1893], ["Hf", 0.635, 0.0588, 0.1531], ["Hf", 0.4276, 0.3103, 0.2172], ["Hf", 0.8532, 0.4555, 0.5539], ["Ta", 0.9704, 0.3001, 0.1608], ["O", 0.0593, 0.3174, 0.7231], ["O", 0.1147, 0.5444, 0.8123], ["O", 0.8906, 0.8864, 0.6361], ["O", 0.7947, 0.9945, 0.1009], ["O", 0.1193, 0.3811, 0.1898], ["O", 0.7288, 0.0143, 0.8467], ["Hf", 0.6833, 0.5761, 0.7798], ["Hf", 0.3531, 0.0687, 0.0716], ["O", 0.4524, 0.7056, 0.2223], ["O", 0.6903, 0.1859, 0.0246], ["Hf", 0.456, 0.3872, 0.7141], ["O", 0.6075, 0.3933, 0.8223], ["Ta", 0.4975, 0.8125, 0.3697], ["O", 0.9059, 0.077, 0.4766], ["O", 0.4695, 0.2212, 0.6681], ["O", 0.892, 0.5249, 0.7228], ["O", 0.2952, 0.4228, 0.6411], ["O", 0.3191, 0.2507, 0.0718]]}, "structure_after_r2scan": {"lattice_angstrom": [[11.507, -0.25, 0.14], [-0.25, 11.278, -0.078], [0.14, -0.078, 11.212]], "sites_fractional": [["Hf", 0.2407, 0.385, 0.0163], ["Hf", 0.0141, 0.187, 0.6194], ["O", 0.6009, 0.6906, 0.4031], ["O", 0.4731, 0.6287, 0.0119], ["O", 0.8414, 0.2992, 0.8776], ["O", 0.2184, 0.6417, 0.6026], ["O", 0.8317, 0.3982, 0.1019], ["Ta", 0.9319, 0.9034, 0.0993], ["O", 0.3451, 0.4625, 0.1606], ["O", 0.8819, 0.2834, 0.5707], ["Hf", 0.531, 0.5512, 0.1626], ["O", 0.5544, 0.3852, 0.0851], ["O", 0.3853, 0.6961, 0.4758], ["Ta", 0.0017, 0.9389, 0.7665], ["Hf", 0.2381, 0.803, 0.4991], ["Hf", 0.8433, 0.12, 0.9352], ["O", 0.9472, 0.1039, 0.776], ["O", 0.0872, 0.8063, 0.0742], ["O", 0.006, 0.5373, 0.509], ["O", 0.6954, 0.5244, 0.6212], ["O", 0.6975, 0.5832, 0.1917], ["Hf", 0.202, 0.5487, 0.2283], ["Hf", 0.0937, 0.6851, 0.9406], ["O", 0.3161, 0.8863, 0.101], ["Ta", 0.3257, 0.5339, 0.5258], ["O", 0.6945, 0.1347, 0.296], ["O", 0.7325, 0.5396, 0.9517], ["Ta", 0.9725, 0.926, 0.4924], ["O", 0.8083, 0.5789, 0.427], ["O", 0.3243, 0.2608, 0.3466], ["O", 0.5154, 0.9923, 0.023], ["O", 0.5187, 0.4475, 0.312], ["O", 0.9101, 0.2793, 0.3104], ["O", 0.0577, 0.7635, 0.5317], ["Hf", 0.0489, 0.6296, 0.6675], ["O", 0.1443, 0.7061, 0.3036], ["Hf", 0.6284, 0.5206, 0.4417], ["Ta", 0.3186, 0.9056, 0.8065], ["O", 0.65, 0.1274, 0.5496], ["O", 0.9046, 0.8211, 0.3771], ["O", 0.3008, 0.8872, 0.6395], ["O", 0.2449, 0.7433, 0.8511], ["Ta", 0.8378, 0.5817, 0.0983], ["Hf", 0.7767, 0.1983, 0.4319], ["O", 0.4945, 0.9765, 0.7365], ["O", 0.679, 0.7498, 0.7648], ["O", 0.5586, 0.8994, 0.234], ["Hf", 0.1821, 0.8808, 0.2272], ["O", 0.7179, 0.3656, 0.4471], ["O", 0.33, 0.0461, 0.8989], ["O", 0.4836, 0.4757, 0.5484], ["O", 0.9536, 0.9602, 0.9408], ["O", 0.0761, 0.0095, 0.6226], ["Hf", 0.9878, 0.4101, 0.8425], ["O", 0.439, 0.8092, 0.8842], ["Hf", 0.6163, 0.8864, 0.85], ["Ta", 0.5044, 0.0693, 0.595], ["O", 0.1301, 0.1926, 0.479], ["O", 0.6384, 0.8098, 0.0049], ["O", 0.961, 0.5646, 0.9734], ["Hf", 0.4835, 0.8125, 0.0805], ["O", 0.3447, 0.4298, 0.8771], ["O", 0.3292, 0.8618, 0.349], ["Hf", 0.6876, 0.3543, 0.9672], ["O", 0.0791, 0.3465, 0.9748], ["O", 0.1407, 0.9442, 0.4147], ["O", 0.4847, 0.5809, 0.76], ["O", 0.2502, 0.495, 0.3865], ["O", 0.9499, 0.1789, 0.0808], ["Hf", 0.3641, 0.6179, 0.8828], ["Ta", 0.2487, 0.121, 0.3968], ["Hf", 0.9609, 0.6568, 0.3814], ["O", 0.025, 0.9648, 0.2179], ["O", 0.525, 0.9234, 0.4901], ["O", 0.2153, 0.5807, 0.033], ["O", 0.2458, 0.0594, 0.2306], ["O", 0.9561, 0.5676, 0.222], ["O", 0.0083, 0.757, 0.7957], ["O", 0.1542, 0.9385, 0.8191], ["O", 0.3655, 0.0823, 0.4978], ["O", 0.8592, 0.75, 0.1037], ["O", 0.4851, 0.1464, 0.1859], ["Hf", 0.6389, 0.0561, 0.1526], ["Hf", 0.4323, 0.3089, 0.2152], ["Hf", 0.8483, 0.4549, 0.5557], ["Ta", 0.9624, 0.3192, 0.162], ["O", 0.0663, 0.3177, 0.7197], ["O", 0.1171, 0.5492, 0.8064], ["O", 0.896, 0.8832, 0.639], ["O", 0.7979, 0.9936, 0.1046], ["O", 0.1195, 0.3964, 0.1885], ["O", 0.7349, 0.0134, 0.8496], ["Hf", 0.6605, 0.5806, 0.7853], ["Hf", 0.3619, 0.0653, 0.0725], ["O", 0.447, 0.697, 0.2242], ["O", 0.6939, 0.1842, 0.0246], ["Hf", 0.446, 0.3851, 0.7176], ["O", 0.5982, 0.3907, 0.8207], ["Ta", 0.4951, 0.8083, 0.3727], ["O", 0.9024, 0.0721, 0.4758], ["O", 0.4594, 0.2182, 0.6708], ["O", 0.9033, 0.519, 0.7194], ["O", 0.2916, 0.4232, 0.6441], ["O", 0.3197, 0.2448, 0.0752]]}, "run_times": ["r²SCAN and HSE06 on the channel's crystal in our DFT code (8 atoms): 44 s on 16 vCPUs (Intel Xeon).", "melt, quench and vibrations of the glass with PET-MAD, 6 runs (104 atoms): 1,465 to 3,469 s each on 4 vCPUs (AMD EPYC, Intel Xeon).", "r²SCAN relaxation of the glass in our DFT code, 6 runs (104 atoms): 164 to 480 s each on 16 vCPUs (AMD EPYC).", "levels of the glass in our DFT code, once with HSE06 and twice with dielectric-dependent PBE0, 6 runs (104 atoms): 425 to 805 s each on 16 vCPUs (AMD EPYC, Intel Xeon).", "melt and quench of the insulator on the channel with PET-MAD, 10 runs (230 atoms): 439 to 1,492 s each on 16 vCPUs (AMD EPYC, Intel Xeon).", "r²SCAN relaxation of the stack in our DFT code, 10 runs (230 atoms): 470 to 697 s each on 16 vCPUs (AMD EPYC, Intel Xeon)."]}